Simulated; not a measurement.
{"formula": "Sc2Se2S", "space_group": "C2/m", "property": "point defect", "of": {"defect": "interstitial Sc"}, "method": {"name": "r²SCAN supercell at one k-point, searched from several starting structures in PBEsol, corrected for its size, and set against HSE06's band edges", "program": "VASP 6.6.1, with our DFT code for the band edges and the permittivity, and pydefect 0.10.1 for the correction"}, "notes": ["Charges from +3 to −3 were calculated, in a supercell of 50 atoms whose images lie 10.5 Å apart. There, at one mean-value k-point, away from Γ, VASP relaxed 17 defect structures with PBEsol, and then, with r²SCAN, the best at each charge that the defect held. A relaxation stops, often at its first step in the second functional, once it is predicted to gain under 4 meV more in the first or 8 meV in the second, and that gain is counted. One that runs out of steps may have up to 50 meV left. The size correction (after Kumagai and Oba) uses a static permittivity of 21 to 25 by axis.", "Where Sc has a partly filled d or f shell, its levels are less sure, since r²SCAN misplaces such a shell.", "Each charge's spin was chosen at a k-point that splits degenerate levels, and in PBEsol unless another came close there, so a higher one may be the true one. Only its likeliest places were calculated, so a lower one may have been missed. Only the nearest neighbours are listed, so longer bonds may be left out."], "caution": "Some of these results are doubtful; see the notes after them.", "structure": {"cell": {"a": 6.524, "b": 11.458, "c": 6.487, "beta": 107.19}, "sites": [["Sc", "2a", 0, 0, 0], ["Sc", "2d", 0, 0.5, 0.5], ["Sc", "4g", 0, 0.3376, 0], ["Se", "8j", 0.2422, 0.164, 0.252], ["S", "4i", 0.2746, 0, 0.7685]], "relaxed_in": "r²SCAN", "starting_structure": "a calculated one, made by putting other elements into a structure from the Materials Project or the Crystallography Open Database and relaxing it with the learned potential PET-OMat"}, "values": {"host_band_gap_eV": 1.53, "stable_charges": [3, 2, 1], "further_charges_may_be_stable": true, "transition_levels": [{"charges": "+3/+2", "above_valence_band_eV": 1.4, "below_conduction_band_eV": 0.13}, {"charges": "+2/+1", "above_valence_band_eV": null, "below_conduction_band_eV": null}], "formation_energy_with_fermi_level_at_valence_band_top_eV": {"+3": -3.25, "+2": -1.85, "+1": null}, "formation_energy_with_fermi_level_in_mid_gap_eV": -0.95, "growth_for_these_energies": {"favours_the_defect": "most", "chemical_potentials_from_elements_at_0_K_eV": {"Sc": -2.62}, "in_equilibrium_with": ["the phases into which the crystal would decompose, in its place", "solid Sc₂S₃ from the Materials Project", "solid Sc₃S₄ (structure by analogy)"]}, "opposite_growth": {"chemical_potentials_from_elements_at_0_K_eV": {"Sc": -4.92}, "in_equilibrium_with": ["the phases into which the crystal would decompose, in its place", "elemental Se", "solid Sc₂Se₃ from the Materials Project"], "adds_to_formation_energy_eV": 2.31}, "unpaired_electrons": {"+3": 0, "+2": 1}}, "ground_state": {"method": "r²SCAN", "program": "our DFT code", "energy_above_hull_meV_per_atom": 8, "magnetic_order": "none"}, "notes_on_the_results": {"notes": ["Aligned by the mean electrostatic potential, HSE06's valence-band top lies 0.23 eV below r²SCAN's, and its conduction-band bottom 0.28 eV above r²SCAN's, whose gap is 1.02 eV with the supercell's settings. Unless it is said below, a deep level stays put while those edges move, so its depth changes by that edge's shift.", "The level (+2/+1) isn't given: a further electron may well be held like the one before it, but this method can't show how deeply. It isn't known whether the defect can turn negative. At a charge of +2 the electron has a wide orbital made of the band's own states, so that electron's energy is counted from the conduction-band bottom, and moves with it from r²SCAN to HSE06.", "At a charge of +3, it has 4 Se at 2.60 to 2.77 Å and 2 S at 2.60 Å. At a charge of +2, with one unpaired electron and 47% of the atoms' spin on four Sc, it has 4 Se at 2.60 to 2.79 Å and 2 S at 2.62 Å.", "These energies put the crystal 8 meV per atom above its competing phases of other formulas, which is within the functional's error, so it is taken as level with them, which narrows the chemical potentials' range or fixes them. From its element at 0 K, whatever else that would form, it costs 2.62 eV less.", "These further numbers aren't settled. States at a charge of +1 and 0 aren't counted, since some of the charge is in a band. If they are counted, then by r²SCAN's own states, at +3, +2, +1, 0, −1 and −2, (+2/+1) lies 0.00 eV inside the conduction band, and (+1/0) lies 0.15 eV inside the conduction band. A carrier in a wide orbital is counted from its band edge there, and moves with it from r²SCAN to HSE06. The energy of so spread an electron depends on the cell. At its one k-point, the perfect crystal's lowest empty level lies 0.31 eV above the conduction-band bottom.", "Whether a charge more negative than +1 is stable isn't known, since that turns on an energy that this method can't give.", "These numbers aren't settled, and are only for information. With the Fermi level at the valence-band top, the formation energy came out at −0.37 eV or less at a charge of +1, 1.15 eV or less at 0 and 3.12 eV at −1. A bound isn't a run's energy, but that of the next charge with a weakly bound carrier added.", "With the Fermi level less than 1.08 eV above the valence-band top its energy is below zero, so it would form until it had pushed the Fermi level back.", "The remaining notes are on the crystal's structure and ground state.", "At its size, the gap in r²SCAN is typically 20 to 40% too narrow, by our tests, and can be under half the real one."], "on_the_method": {"known_error": "This sort of defect wasn't checked systematically, but donors' levels deeper than 0.1 eV were 0.4 eV from measured ones on average, and anion vacancies' 0.6 eV; formation energies were 0.5 eV off for Schottky and Frenkel pairs, nearly all in halides, and a like calculation of neutral oxygen vacancies was 0.8 eV off."}}, "run_times": {"this_property": ["Our DFT code, r²SCAN single point (10 atoms, 36 k-points): 5 s on 4 vCPUs (AMD EPYC 9R45).", "Our DFT code, HSE06 single point with band energies (10 atoms, 80 k-points, bands at 2 k-points): 2.6 min on 16 vCPUs (Intel Xeon).", "Our DFT code, r²SCAN single point with band energies (10 atoms, 100 k-points, bands at 4 k-points): 13 s on 4 vCPUs (Intel Xeon 6975P-C).", "Our DFT code, r²SCAN DFPT Γ-point phonons, permittivity and Born charges with their ground state (10 atoms, 80 k-points, further k-points of its own for the field's response): 3.5 min on 4 vCPUs (Intel Xeon Gold 6455B).", "pydefect, finite-size charge corrections, 21 runs: 2 to 5 s each on 4 vCPUs (AMD EPYC), summing to 73 s.", "Its runs, timed or not, include those on the perfect crystal, and any on an element, but not those behind its hull of competing phases."]}}